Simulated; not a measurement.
{"formula": "AgCu4F7", "space_group": "Imm2", "property": "band gap and magnetic moments under pressure", "method": {"name": "r²SCAN, from cells of slightly less and more volume with the shape and atoms relaxed, at 0 K", "program": "dft", "known_error": "In our tests of r²SCAN on nine mostly stiff crystals without moments, the gap's dE/d ln V was on average 1.0 eV from the measured one and its dE/dP 7 meV per GPa, though a soft crystal's error per GPa can be many times that, and those tests say nothing of a magnet's slopes."}, "notes": ["The remaining notes are on the crystal's structure and ground state.", "r²SCAN can choose the wrong magnetic order, or give one to a crystal that really has none."], "caution": "The crystal's structure or ground state is in some doubt; see the notes after the results.", "values": {"gap_slope_with_pressure_meV_per_GPa": -28.1, "gap_slope_with_log_volume_eV": 1.43, "least_direct_gap_slope_with_log_volume_eV": 1.19, "log_moment_slope_with_log_volume": 0.83, "hydrostatic_bulk_modulus_GPa": 50.7}, "structure": {"cell": {"a": 3.83, "b": 16.281, "c": 4.805}, "sites": [["Ag", "2a", 0, 0, 0], ["Cu", "4d", 0, 0.2419, 0.4811], ["Cu", "4d", 0, 0.4244, 0.1596], ["F", "2b", 0, 0.5, 0.8542], ["F", "4d", 0, 0.1274, 0.4996], ["F", "4d", 0, 0.2575, -0.0161], ["F", "4d", 0, 0.3579, 0.4765]], "relaxed_in": "r²SCAN", "starting_structure": "a calculated one from the Alexandria database"}, "ground_state": {"method": "r²SCAN", "program": "dft", "energy_above_hull_meV_per_atom": 120, "band_gap_eV": 0.37, "magnetic_order": "antiferromagnetic"}, "notes_on_the_results": {"notes": ["With 1% less and more volume (steps of 0.01 in ln V), and the shape and atoms relaxed, in the same magnetic order, the pressure changes by +0.53 and −0.48 GPa, which is a bulk modulus of 50.7 GPa. Each 1% of volume changes a by −0.02%, b by 0.32% and c by 0.70%.", "The r²SCAN gap changes by −14 meV when squeezed and by +14 meV when stretched, so dE/d ln V is 1.43 eV and dE/dP is −28.1 meV per GPa.", "The least direct gap changes by −12 meV when squeezed and by +12 meV when stretched, so its dE/d ln V is 1.19 eV and its dE/dP is −23.4 meV per GPa.", "The integral of the spin density's size, which is 0.18 μB per atom, changes by −0.82% when squeezed and by +0.85% when stretched, so d ln m/d ln V is 0.83.", "The remaining notes are on the crystal's structure and ground state.", "Against the structure on which the magnetic orders were first compared, the lowest one's relaxation strains the crystal by up to 1.5% and shifts atoms by up to 0.07 Å.", "Without a U, the gap in r²SCAN of a compound with moments on an open d shell can be several times too narrow."]}, "run_times": {"this_property": ["r²SCAN relaxation in a fixed cell, 7 runs (24 atoms, 135 k-points, spin-polarised): from 50 s (1 step) to 2.4 min (5 steps) on 16 vCPUs (AMD EPYC), summing to 12 min.", "r²SCAN single point with band energies, 3 runs (24 atoms, 135 k-points, bands at 43 k-points, spin-polarised): 53 to 93 s each on 16 vCPUs (AMD EPYC), summing to 3.5 min.", "Together these used 4.0 vCPU-hours."]}}